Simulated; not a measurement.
{"formula": "Cs3NaPb4", "space_group": "Cmcm", "property": "surface energy and band edges", "of": {"face": "(1 1 0)", "termination": "2 Cs, with Pb at 0.84 Å beneath it as cut"}, "method": {"name": "r²SCAN on a slab, with HSE06 for the band edges that are marked so", "program": "dft", "known_error": "In our tests on ten faces, ionisation energies were on average 0.4 eV off in HSE06 and 0.8 in r²SCAN, and up to 1.1 and 1.7 too low (MgO), and seven faces' affinities 0.3 and 0.4 eV off on average, and up to 0.9 and 1.2; the surface energy is untested."}, "notes": ["The slab is bare and stoichiometric. A learned potential (PET-OMat) chose its cut and starting positions, from which r²SCAN relaxed it, with its middle held. A reconstruction may have been missed."], "caution": "The crystal's structure or ground state is in some doubt; see the notes after the results.", "structure": {"cell": {"a": 7.416, "b": 17.507, "c": 11.175}, "sites": [["Cs", "4c", 0, 0.2373, 0.25], ["Cs", "8f", 0, 0.3885, 0.5548], ["Na", "4a", 0, 0, 0], ["Pb", "8f", 0, 0.1715, 0.6137], ["Pb", "8g", 0.2179, 0.9528, 0.25]], "relaxed_in": "r²SCAN", "starting_structure": "a measured one from the Crystallography Open Database", "slab": {"atoms": 48, "thickness_A": 20.5, "surface_cell": {"a": 9.51, "b": 11.18, "gamma": 90.0}}}, "values": {"surface_energy_J_per_m2": 0.18, "ionisation_energy_eV": 2.25, "electron_affinity_eV": 1.47, "ionisation_energy_hse06_eV": 2.33, "electron_affinity_hse06_eV": 1.44, "gap_at_face_eV": 0.77, "tensile_surface_stress_averaged_over_directions_N_per_m": 0.3, "outer_atoms_move_out_from_slab_middle_A": {"Cs": -0.07}}, "ground_state": {"method": "r²SCAN", "program": "dft", "energy_above_hull_meV_per_atom": 0, "magnetic_order": "none"}, "notes_on_the_results": {"notes": ["The cut breaks 16.9 Cs–Pb (4.10 to 4.31 Å) bonds per nm², besides 5.6 Cs–Cs (4.09 to 4.83 Å) and 3.8 Cs–Na (4.23 Å) contacts, for the two new faces together.", "The values leave out spin–orbit coupling, which takes the crystal's gap from 0.77 to 0.71 eV, and can move both band edges.", "The remaining notes are on the crystal's structure and ground state.", "Spin–orbit coupling narrows the gap in r²SCAN little, if at all. In our tests on such compounds of Pb, Bi or Po, that gap was typically 20 to 30% narrower than HSE06's, which may itself be too wide."]}, "run_times": {"this_property": ["The learned potential PET-OMat, first guess at the structure, which DFT may not use (16 atoms): 13 s on 4 vCPUs (AMD EPYC).", "The learned potential PET-OMat, screening and relaxations of candidate slabs, 3 runs (at most 128 atoms): from 67 s (1 face) to 7.8 min (12 faces) on 16 vCPUs, summing to 11 min.", "r²SCAN single point, 11 runs: from 18 s (32 atoms, 12 k-points, cell with vacuum) to 4.0 min (48 atoms, 32 k-points, cell with vacuum) on 16 vCPUs, summing to 9.3 min.", "r²SCAN single point, 6 runs: from 25 s (16 atoms, 48 k-points) to 42 s (32 atoms, 6 k-points, cell with vacuum) on 4 vCPUs (AMD EPYC), summing to 3.5 min.", "r²SCAN relaxation in a fixed cell, 7 runs (cell with vacuum): from 26 s (48 atoms, 6 k-points, 2 steps) to 2.2 min (64 atoms, 4 k-points, 9 steps) on 16 vCPUs (AMD EPYC), summing to 5.7 min.", "r²SCAN single point with band energies, 3 runs (48 atoms, cell with vacuum): from 59 s (12 k-points, bands at 14 k-points) to 63 s (9 k-points, bands at 12 k-points) on 16 vCPUs (AMD EPYC), summing to 3.0 min.", "r²SCAN single point with band energies, 2 runs (16 atoms, bands at 1 k-point): 23 s (36 k-points) and 28 s (32 k-points) on 4 vCPUs (AMD EPYC).", "HSE06 single point with band energies (16 atoms, 18 k-points, bands at 5 k-points): 28 s on 32 vCPUs (AMD EPYC).", "HSE06 single point, 3 runs (32 atoms, cell with vacuum): from 79 s to 1.7 min (both of those: 6 k-points) on 16 vCPUs, summing to 4.5 min.", "Together these used 9.4 vCPU-hours.", "These runs were for 5 cuts of its faces together."]}}